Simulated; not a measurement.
{"formula": "Cs2ScInTe4", "space_group": "Fddd", "property": "orbital make-up of the electronic states", "method": {"name": "r²SCAN+rVV10, with Löwdin's projections of the states", "program": "our DFT code", "known_error": "In our tests on 61 crystals, our DFT code and VASP agreed within 0.05 eV on a centre and 1 point on a share nine times in ten, but another choice of orbitals often changes a share by 10 to 60% of itself, and typically moves a centre by 0.1 eV, or by 0.3 for an early metal's d and 0.7 for a metal's p."}, "notes": ["Our DFT code projects the states on free atoms' orbitals, made orthogonal by Löwdin's method, and our own script averages over energy, so counts and shares are approximate.", "A shell's centre is the mean energy of the middle 80% of its filled states, over all its element's atoms, and its marks are the means around their 10% and 90% points. Its count includes its share of the bonds, so a formally empty shell has one too.", "Energies are from the valence-band top, and states are counted down to −17 eV. A shell may have gaps between its marks, so its centre is a mean and needn't be a level. Weight in a distant band can pull a mark far out, and the centre too.", "The shares of the highest filled and the lowest empty state are means over any states that are degenerate with them. Those within 0.3 eV can differ, since a flatter band nearby can outweigh that state.", "The rest of the states lies in shells that aren't named, such as most elements' outer s, or in no orbital, as between the atoms. Most metals' empty p shells aren't projected on, so their neighbours' counts and shares take in part of that weight.", "The empty d shell of Cs isn't projected on, so the other atoms' shares take in part of that weight.", "The d shell of Sc is wide enough to take in part of the neighbours' states, so its weight in the filled states can be too high.", "These states are calculated without spin–orbit coupling, which would split Cs 5p, In 5p and Te 5p.", "The remaining notes are on the crystal's structure and ground state.", "The gap in r²SCAN+rVV10 is typically 20 to 30% too narrow, by our tests."], "values": {"filled_shells": {"Cs 5p": {"electrons_per_atom": 6.0, "centre_eV": -8.42, "lower_mark_eV": -8.5, "upper_mark_eV": -8.3}, "Sc 3d": {"electrons_per_atom": 1.7, "centre_eV": -1.39, "lower_mark_eV": null, "upper_mark_eV": -0.6}, "In 5s": {"electrons_per_atom": 1.1, "centre_eV": -5.94, "lower_mark_eV": -10.7, "upper_mark_eV": -4.8}, "In 5p": {"electrons_per_atom": 1.9, "centre_eV": null, "lower_mark_eV": null, "upper_mark_eV": -1.7}, "Te 5s": {"electrons_per_atom": 1.8, "centre_eV": -10.12, "lower_mark_eV": -10.7, "upper_mark_eV": -7.6}, "Te 5p": {"electrons_per_atom": 4.7, "centre_eV": -1.42, "lower_mark_eV": -3.1, "upper_mark_eV": -0.5}}, "shares_within_0.3_eV_of_the_valence_band_top_percent": {"Te 5p": 95, "Sc 3d": 2, "the rest": 2}, "shares_within_0.3_eV_of_the_conduction_band_bottom_percent": {"Te 5p": 30, "In 5s": 25, "Sc 3d": 22, "In 5p": 3, "Te 5s": 3, "the rest": 18}, "shares_of_the_highest_filled_state_percent": {"Te 5p": 97, "Sc 3d": 2, "the rest": 2}, "shares_of_the_lowest_empty_state_percent": {"In 5s": 24, "Sc 3d": 17, "Te 5p": 17, "Te 5s": 13, "the rest": 29}}, "structure": {"origin_choice": 2, "cell": {"a": 6.712, "b": 15.181, "c": 27.211}, "sites": [["Cs", "16g", 0.125, 0.125, 0.3053], ["Sc", "8a", 0.125, 0.125, 0.125], ["In", "8b", 0.125, 0.125, 0.625], ["Te", "32h", 0.1224, 0.2697, 0.4319]], "relaxed_in": "r²SCAN+rVV10", "starting_structure": "a calculated one from the Alexandria database"}, "ground_state": {"method": "r²SCAN+rVV10", "program": "our DFT code", "energy_above_hull_meV_per_atom": 67, "magnetic_order": "none"}, "notes_on_the_results": {"notes": ["Part of In 5p lies far down, among the s bands, which pull its lower mark down to −10.1 eV, and can pull its centre too, which comes out at −4.20 eV, so neither is given as a value.", "Part of Sc 3d lies far down, among the s bands, which pull its lower mark down to −6.0 eV, so that isn't given as a value.", "The highest energy at which Cs 5p holds most of the states is −8.27 eV, and the next band begins 3.20 eV above that."]}, "run_times": {"this_property": ["Our DFT code, r²SCAN+rVV10 single point with density of states (16 atoms, 5×5×5 k-mesh, 10×10×10 k-mesh for the density of states): 3.4 min on 16 vCPUs (Intel Xeon)."]}}